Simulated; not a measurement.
{"material": "Pd2PbBi", "space_group": "Cmc2_1 (36)", "method": "Plane-wave PAW DFT in our DFT code, on a perfect, fully ordered crystal, which may really be disordered, or stable only at another pressure or temperature. The main method, r²SCAN, relaxed it at 0 K within its space group, and searched its primitive cell for a lower electronic or magnetic state. Its Fermi surface is in r²SCAN, PBEsol, LAK (the meta-GGA of Lebeda, Aschebrock and Kümmel), HSE06 and r²SCAN with spin–orbit coupling, all from that structure and any moments, with no further search. Spin–orbit coupling is left out unless it's named. The interpolated bands were cut into sheets at a row of energies, for a thermal mean at 295 K, and Chambers's formula was summed over the electrons' semiclassical orbits on them, without magnetic breakdown. Except in any section on phonons, the scattering isn't calculated. Every state is assumed to have either the same mean free path λ or the same relaxation time, whose size then cancels from the weak-field Hall coefficient. In r²SCAN, PBEsol, LAK, HSE06 and r²SCAN with spin–orbit coupling the sheets are the program's coarser ones, since the run with the usual ones failed. The Hall tensors for assumed scattering in r²SCAN, PBEsol, LAK, HSE06 and r²SCAN with spin–orbit coupling, at 295 K, and any bands' parts of them, come instead from further runs, in which our own code summed the weak-field limit of Chambers's formula over the sheets' triangles, with no orbits. Those sheets were cut at the usual accuracy, though in r²SCAN with spin–orbit coupling without the program's optional refinement.", "definitions": "The Hall tensor R is that of E = (R B) × J, and is negative for electrons. Its mean is a third of its trace. The Hall density is 1/|eR|, from that mean, and counts the carriers only for a single round pocket. ρλ is the resistivity times an equal path, and its mean is that of the mean conductivity. The Hall mobility is the size of the mean R over the mean resistivity, so in an anisotropic metal it mixes directions. It's left out where the anisotropy is extreme, or puts it above the mobility for every choice of axes. The ballistic conductance is per area of the named plane. x lies along a, y in the plane of a and b, and z at right angles to both.", "tests": "Our tests, as shares of a Hall tensor's largest component (or of 0.5e-10 m³/C, if that is more), for assumed scattering: in the main method, finer meshes and sheets moved about 4,000 metals' tensors at 0 K by a median 0.3%, about one in 100 by over 10%, and the worst by 56%. Our own sum over the triangles stands in for the orbits where the usual sheets failed, where ρλ differs over tenfold between directions, or where the tensors at 0 and 295 K lie very far apart. In PBEsol, VASP with BoltzTraP2 repeated 131 cells of up to 8 atoms within a median 2.5% for equal paths and 5% for equal times, though a tenth were over about 20% off, and the worst 73%. The finer settings moved the mean transverse magnetoresistance at 100 T nm by a median 0.3% of itself and up to 20%, where it's over 0.001%. HSE06's k-mesh is twice as coarse as the others', and neither it nor the phonons' meshes were tested.", "lab_check": "Our Hall coefficients missed their lab check, which was fixed beforehand for equal paths. In 15 nonmagnetic compounds at room temperature, two of them silicides and none an aluminide, the main method's differed from the measured ones by a median 59%, with one sign wrong, and 5 of 14 elements' signs were wrong too. For equal times the compounds' differed by 57%, with no sign wrong. With the phonons' own scattering they differed by 39%, with no sign wrong, in the 14 that gave a value. Most of the measurements are of films or were read off figures, and three doubtful ones were left out. Other studies of three of our worst misses, which we looked for only afterwards, differ from those used by up to tenfold and lie nearer to ours, so these figures may overstate our errors up to twofold.", "doubts": ["Some of these results are doubtful; see the notes after them."], "with_the_phonons'_scattering": "Its phonons weren't calculated, so its stability is unchecked too.", "Hall_coefficient_at_295_K_for_assumed_scattering_1e-10_m3_C": {"r²SCAN": {"equal_mean_free_paths": {"field along a": -1.71, "field along b": 0.041, "field along c": 1.05, "mean": -0.206}, "equal_relaxation_times": {"field along a": -4.44, "field along b": 1.09, "field along c": -0.759, "mean": -1.37}}, "PBEsol": {"equal_mean_free_paths": {"field along a": -1.23, "field along b": -0.961, "field along c": 1.2, "mean": -0.33}, "equal_relaxation_times": {"field along a": -3.97, "field along b": 0.507, "field along c": -0.754, "mean": -1.41}}, "LAK": {"equal_mean_free_paths": {"field along a": -3.84, "field along b": 0.578, "field along c": 0.959, "mean": -0.768}, "equal_relaxation_times": {"field along a": -6.0, "field along b": 1.88, "field along c": -0.544, "mean": -1.56}}, "HSE06": {"equal_mean_free_paths": {"field along a": -3.1, "field along b": 1.14, "field along c": 1.76, "mean": -0.069}, "equal_relaxation_times": {"field along a": -5.77, "field along b": 1.19, "field along c": -0.261, "mean": -1.61}}, "r²SCAN with spin–orbit coupling": {"equal_mean_free_paths": {"field along a": -5.09, "field along b": -0.352, "field along c": 0.819, "mean": -1.54}, "equal_relaxation_times": {"field along a": -3.8, "field along b": 2.17, "field along c": -0.96, "mean": -0.863}}}, "its_mean_for_equal_paths": {"sign": "All 5 methods with a value have it negative, though they share that assumption.", "range_across_methods_1e-10_m3_C": 1.47, "as_percent_of_their_mean_size": 250.0}, "from_that_mean": {"r²SCAN": {"sign": "as of electrons", "Hall_density_1e22_per_cm3": 30.3, "Hall_density_per_atom": 6.42, "Hall_mobility_for_each_nm_of_path_cm2_V_s": 0.102}, "PBEsol": {"sign": "as of electrons", "Hall_density_1e22_per_cm3": 18.9, "Hall_density_per_atom": 4.01, "Hall_mobility_for_each_nm_of_path_cm2_V_s": 0.166}, "LAK": {"sign": "as of electrons", "Hall_density_1e22_per_cm3": 8.13, "Hall_density_per_atom": 1.72, "Hall_mobility_for_each_nm_of_path_cm2_V_s": 0.364}, "r²SCAN with spin–orbit coupling": {"sign": "as of electrons", "Hall_density_1e22_per_cm3": 4.05, "Hall_density_per_atom": 0.858, "Hall_mobility_for_each_nm_of_path_cm2_V_s": 0.668}}, "by_band_in_r²SCAN_for_equal_paths": {"about": "The bands near the Fermi level, upwards in energy, but for those with next to no part. Two that a screw axis sticks together on a face of the zone count as one.", "bands": [{"percent_of_the_conductivity": 44.3, "part_of_the_mean_Hall_coefficient_1e-10_m3_C": 4.66}, {"percent_of_the_conductivity": 55.7, "part_of_the_mean_Hall_coefficient_1e-10_m3_C": -4.86}]}, "magnetoresistance": {"about": "The rise of the resistivity in a field, in % and to no finer than 0.001, for equal paths. It depends only on the field times the path. A mean is over fields and currents along x, y and z. These values have no lab check.", "transverse_mean": {"r²SCAN": {"100 T nm": 3.6, "1000 T nm": 64.0}, "PBEsol": {"100 T nm": 3.6, "1000 T nm": 64.0}, "LAK": {"100 T nm": 3.5, "1000 T nm": 63.0}, "HSE06": {"100 T nm": 3.7, "1000 T nm": 67.0}, "r²SCAN with spin–orbit coupling": {"100 T nm": 3.6, "1000 T nm": 59.0}}, "longitudinal_mean": {"r²SCAN": {"100 T nm": 1.5, "1000 T nm": 23.0}, "PBEsol": {"100 T nm": 1.6, "1000 T nm": 25.0}, "LAK": {"100 T nm": 1.4, "1000 T nm": 21.0}, "HSE06": {"100 T nm": 1.6, "1000 T nm": 22.0}, "r²SCAN with spin–orbit coupling": {"100 T nm": 1.5, "1000 T nm": 20.0}}, "in_r²SCAN_at_100_T_nm": {"field along x": {"current along x": 1.5, "current along y": 5.0, "current along z": 4.8}, "field along y": {"current along x": 2.3, "current along y": 1.4, "current along z": 3.7}, "field along z": {"current along x": 2.5, "current along y": 3.2, "current along z": 1.7}}}, "Fermi_surface": {"r²SCAN": {"rho_lambda_1e-16_ohm_m2": {"along a": 18.9, "along b": 18.3, "along c": 24.3, "mean": 20.2}, "mean_speed_1e5_m_s": 6.32, "ballistic_conductance_1e15_S_m2": {"(001)": 0.323, "(100)": 0.361, "(010)": 0.386, "(110)": 0.402, "(101)": 0.367, "(011)": 0.365, "(111)": 0.388}}, "PBEsol": {"rho_lambda_1e-16_ohm_m2": {"along a": 18.8, "along b": 17.9, "along c": 23.6, "mean": 19.8}, "mean_speed_1e5_m_s": 6.01, "ballistic_conductance_1e15_S_m2": {"(001)": 0.331, "(100)": 0.364, "(010)": 0.391, "(110)": 0.409, "(101)": 0.372, "(011)": 0.372, "(111)": 0.395}}, "LAK": {"rho_lambda_1e-16_ohm_m2": {"along a": 19.5, "along b": 18.8, "along c": 26.5, "mean": 21.1}, "mean_speed_1e5_m_s": 6.4, "ballistic_conductance_1e15_S_m2": {"(001)": 0.302, "(100)": 0.349, "(010)": 0.375, "(110)": 0.389, "(101)": 0.35, "(011)": 0.349, "(111)": 0.373}}, "HSE06": {"rho_lambda_1e-16_ohm_m2": {"along a": 18.8, "along b": 18.4, "along c": 25.9, "mean": 20.5}, "mean_speed_1e5_m_s": 7.2, "ballistic_conductance_1e15_S_m2": {"(001)": 0.309, "(100)": 0.363, "(010)": 0.383, "(110)": 0.399, "(101)": 0.362, "(011)": 0.359, "(111)": 0.383}}, "r²SCAN with spin–orbit coupling": {"rho_lambda_1e-16_ohm_m2": {"along a": 20.8, "along b": 20.9, "along c": 29.4, "mean": 23.1}, "mean_speed_1e5_m_s": 5.77, "ballistic_conductance_1e15_S_m2": {"(001)": 0.273, "(100)": 0.325, "(010)": 0.336, "(110)": 0.354, "(101)": 0.322, "(011)": 0.316, "(111)": 0.341}}}, "at_0_K": {"Hall_coefficient_1e-10_m3_C": {"r²SCAN": {"equal_mean_free_paths": {"field along a": -2.53, "field along b": -0.737, "field along c": 1.6, "mean": -0.556}, "equal_relaxation_times": {"field along a": -5.03, "field along b": 0.959, "field along c": -0.958, "mean": -1.68}}}, "largest_change_of_a_component_with_finer_meshes_and_sheets_in_r²SCAN": {"equal_mean_free_paths": {"1e-10_m3_C": 0.02, "percent_of_the_largest_component": 0.8}, "equal_relaxation_times": {"1e-10_m3_C": 0.025, "percent_of_the_largest_component": 0.5}}}, "copper_calculated_likewise": {"Hall_coefficient_at_295_K_1e-10_m3_C": {"with_the_phonons'_scattering": {"r²SCAN": -0.399, "PBEsol": -0.389, "RPBE": -0.477}, "equal_mean_free_paths": {"r²SCAN": -0.357, "PBEsol": -0.358, "LAK": -0.35, "HSE06": -0.375}, "equal_relaxation_times": {"r²SCAN": -0.452, "PBEsol": -0.453, "LAK": -0.444, "HSE06": -0.472}}, "transverse_magnetoresistance_at_100_T_nm_percent": {"r²SCAN": 0.027, "PBEsol": 0.027, "LAK": 0.027, "HSE06": 0.028}}, "structure_in_r²SCAN": {"conventional_cell": {"lengths_A": [8.7697, 7.2682, 10.6336], "angles_deg": [90.0, 90.0, 90.0]}, "primitive_vectors_A": [[4.3849, -3.6341, 0.0], [4.3849, 3.6341, 0.0], [0.0, 0.0, 10.6336]], "fractional_sites": [["Pd", 0.916, 0.084, 0.0001], ["Pd", 0.084, 0.916, 0.5001], ["Pd", 0.6709, 0.3291, 0.4961], ["Pd", 0.3291, 0.6709, 0.9961], ["Pd", 0.8686, 0.6226, 0.669], ["Pd", 0.1314, 0.3774, 0.169], ["Pd", 0.6226, 0.8686, 0.169], ["Pd", 0.3774, 0.1314, 0.669], ["Pb", 0.8793, 0.1207, 0.7311], ["Pb", 0.1207, 0.8793, 0.2311], ["Pb", 0.6334, 0.3666, 0.2239], ["Pb", 0.3666, 0.6334, 0.7239], ["Bi", 0.8497, 0.6041, 0.9466], ["Bi", 0.1503, 0.3959, 0.4466], ["Bi", 0.6041, 0.8497, 0.4466], ["Bi", 0.3959, 0.1503, 0.9466]]}, "notes_on_the_results": {"doubts": ["In HSE06 the program warned of a possible lower state, with a gap or unpaired spins, though true metals can get that warning too. None was searched for.", "For a field along at least one axis, the Hall coefficient's sign depends on the scattering.", "In r²SCAN its bands' parts of the mean Hall coefficient for equal paths nearly cancel, so unequal scattering could change even its sign.", "In PBEsol the Hall tensor's terms change sharply with energy, which our row of energies may not resolve, so at 295 K it may be 10% off or more."]}, "run_times": ["r²SCAN relaxation of the crystal, with a search for lower electronic states, in our DFT code (16 atoms): 718 s on 32 vCPUs (Intel Xeon).", "r²SCAN Fermi sheets at 295 K, with their orbits in a magnetic field, in our DFT code, in which at least one calculation stopped for want of memory: 237 s on 16 vCPUs (AMD EPYC).", "r²SCAN Fermi sheets at 295 K, with their orbits in a magnetic field, in our DFT code (16 atoms): 76 s on 16 vCPUs (AMD EPYC).", "r²SCAN Fermi sheets at 0 K, with their orbits in a magnetic field, in our DFT code, 2 runs (16 atoms): 130 to 283 s each on 16 vCPUs (Intel Xeon).", "PBEsol Fermi sheets at 295 K, with their orbits in a magnetic field, in our DFT code, in which at least one calculation stopped for want of memory: 202 s on 16 vCPUs (AMD EPYC).", "PBEsol Fermi sheets at 295 K, with their orbits in a magnetic field, in our DFT code (16 atoms): 65 s on 16 vCPUs (AMD EPYC).", "LAK Fermi sheets at 295 K, with their orbits in a magnetic field, in our DFT code, in which at least one calculation stopped for want of memory: 491 s on 16 vCPUs (Intel Xeon).", "LAK Fermi sheets at 295 K, with their orbits in a magnetic field, in our DFT code (16 atoms): 241 s on 16 vCPUs (Intel Xeon).", "HSE06 Fermi sheets at 295 K, with their orbits in a magnetic field, in our DFT code, in which at least one calculation stopped for want of memory: 530 s on 16 vCPUs (Intel Xeon).", "HSE06 Fermi sheets at 295 K, with their orbits in a magnetic field, in our DFT code (16 atoms): 182 s on 16 vCPUs (Intel Xeon).", "r²SCAN with spin–orbit coupling Fermi sheets at 295 K, with their orbits in a magnetic field, in our DFT code, in which at least one calculation stopped for want of memory: 659 s on 16 vCPUs (AMD EPYC).", "r²SCAN with spin–orbit coupling Fermi sheets at 295 K, with their orbits in a magnetic field, in our DFT code (16 atoms): 519 s on 16 vCPUs (Intel Xeon).", "r²SCAN Fermi sheets at 295 K, for the sum over their triangles, in our DFT code (16 atoms): 538 s on 16 vCPUs (AMD EPYC).", "PBEsol Fermi sheets at 295 K, for the sum over their triangles, in our DFT code, 2 runs (16 atoms): 110 to 357 s each on 16 vCPUs (AMD EPYC, Intel Xeon).", "LAK Fermi sheets at 295 K, for the sum over their triangles, in our DFT code, 2 runs (16 atoms): 96 to 662 s each on 16 vCPUs (AMD EPYC).", "HSE06 Fermi sheets at 295 K, for the sum over their triangles, in our DFT code, 2 runs (16 atoms): 255 to 1,336 s each on 16 vCPUs (AMD EPYC).", "r²SCAN with spin–orbit coupling Fermi sheets at 295 K, for the sum over their triangles, in our DFT code (16 atoms): 816 s on 16 vCPUs (Intel Xeon)."]}